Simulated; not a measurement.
{"formula": "HfGeTe", "space_group": "P4/nmm", "property": "vacancy", "of": {"defect": "Ge vacancy", "charge": 0}, "method": {"name": "r²SCAN+rVV10 supercell, relaxed in a fixed cell", "program": "dft", "known_error": "In 25 pure metals the vacancy's energy was 0.3 eV from the measured one on average and up to 1.1 eV off; no alloy or metallic compound was checked, and of magnetic compounds only two oxides, whose O vacancies were 0.3 and 0.9 eV too high."}, "notes": ["It is in a supercell of 48 atoms that repeats every 10.5 Å.", "Its cell was run without spin, so no moment was looked for.", "In the compound the chemical potential of Ge is at most its element's, and wherever it is lower, the vacancy costs less by as much.", "The values leave out spin–orbit coupling."], "caution": "Some of these results are doubtful; see the notes after them.", "structure": {"origin_choice": 2, "cell": {"a": 3.721, "c": 9.908}, "sites": [["Hf", "2c", 0.25, 0.25, 0.214], ["Ge", "2a", 0.75, 0.25, 0], ["Te", "2c", 0.25, 0.25, 0.6526]], "relaxed_in": "r²SCAN+rVV10", "starting_structure": "a calculated one from the Materials Project"}, "values": {"formation_energy_with_its_atom_put_in_its_element_eV": 1.94, "the_same_with_no_atom_moved_eV": 2.18, "element_as": "Ge (space group Fd-3m)", "change_of_net_moment_muB": null}, "ground_state": {"method": "r²SCAN+rVV10", "program": "dft", "energy_above_hull_meV_per_atom": 0, "magnetic_order": "none"}, "notes_on_the_results": {"notes": ["The energy with no atom moved is rough, since it adds the gain by relaxing as found on the relaxation's coarser k-points.", "Relaxing moves the nearest atoms: 4 Ge by 0.08 Å inwards; 4 Hf by 0.04 Å outwards.", "The final run's finer k-points raised the vacancy's energy by 0.10 eV, which is included. A learned potential (PET-OMat) gave DFT its first guess, and found no other low minimum by pushing the atoms around this vacancy."]}, "run_times": {"this_property": ["The learned potential PET-OMat, relaxations of a supercell with a vacancy (47 atoms, 1 defect position): 36 s on 16 vCPUs (AMD EPYC).", "r²SCAN+rVV10 relaxation in a fixed cell, 2 runs (16 k-points): 17 s (48 atoms, 4 steps) and 18 s (47 atoms, 5 steps) on 16 vCPUs (AMD EPYC).", "r²SCAN+rVV10 single point, 2 runs (6 atoms): 10 s (128 k-points) and 31 s (1,176 k-points) on 4 vCPUs (Intel Xeon).", "r²SCAN+rVV10 single point, 2 runs (47 atoms): 29 s (16 k-points) and 2.2 min (147 k-points) on 16 vCPUs (Intel Xeon).", "Together these used 65 vCPU-minutes.", "Its runs, timed or not, include those on the perfect crystal, but not any shared ones behind its element's energy."]}}